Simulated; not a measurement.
{"film": "amorphous In–Zn oxide (In:Zn = 1:3)", "defect": "one N in place of an O", "series": "N atoms in place of O in amorphous In–Zn oxide (In:Zn = 1:3), from site to site", "method": "Plane-wave PAW DFT in our DFT code, at the one k-point (¼, ¼, ¼) and at the film's own fixed lattice. r²SCAN found the structures, with the middle of a smooth cutoff at 330 eV in the searches and then at 540 eV. HSE06, DD-PBE0 and HISS are single points at those structures, at 510 eV. DD-PBE0 has 1/ε∞ = 0.252 of exact exchange, by the film's calculated ε∞, and HISS is a double range-separated hybrid. An even number of electrons was relaxed without spin, and then tested for a lower magnetic state in r²SCAN, but not in the hybrids. \"HSE06, relaxed\" is no single point, but has each structure converged again in HSE06. At each charge DFT relaxed starting structures about the site. Where a first round of those gave a form of the wanted sort, with an even number of electrons, a learned potential proposed more. The lowest form of that sort was taken, which needn't be the lowest in the cell. Where hops were searched, it then settled, step by step, into any lower minimum that it reaches with its charge kept, either over less than 0.2 eV or, if that minimum is no hop away, by a way no higher than its lowest hop. The film wasn't annealed about it. At −1 it's the ion N³⁻ at the chosen O's site, or within 2.5 Å of it. At 0 that N has one hole, and at +1 it's bonded to a neighbouring O, wherever the two then lie. A lone N with two holes, or one that is bonded to several O, wasn't searched. A single hole counts as trapped if two atoms have at least 0.45 of its spin in r²SCAN, by Hirshfeld's moments. r²SCAN tends to spread a hole, and to distort the film too little about it. It may find none where a hybrid would, and the hybrids' single points may bind one too weakly. That, or a missed form, would make the correlation energy U too low. A formation energy has the Fermi level at the same method's conduction edge, counts N from ½N₂ and O from ½O₂ at rest, and has Kumagai and Oba's correction for a charge's images. A level (q/q′) is the Fermi level at which those charges' lowest forms tie. Unless they say otherwise, levels are counted from the same method's conduction edge in the perfect cell, with its atoms at rest, so a positive one is in the band. The valence edge is that cell's highest filled level, and a level under it means that the holes would rather be in the band. Two charges' forms may lie at different places, and what is calculated from both then includes the energy of that move. The edges are from a 2×2×2 mesh through Γ. Electrons that spread over more than a quarter of the atoms are the band's, and give no value. Atoms' charges and spins, lengths and harmonic wavenumbers are r²SCAN's, the last with all but the defect's own atoms held. A free energy adds the ideal gases, those atoms' modes and an O₂'s spin states, less the chosen O's three modes for each O of the film that those atoms include or replace, and no other change in the film's vibrations or edges. To see whether the glass itself had relaxed, each of r²SCAN's forms was undone and relaxed, which can miss a gain. A form one hop away wasn't, and may include one. It's the end of a hop that was recorded, and others may end lower. In, Ga and Zn count as bonded to O, F or N within 2.65, 2.35 and 2.5 Å, and to Cl within 0.35 more. Two anions are bonded within 2.1 Å, or 2.3 with Cl. A metal's count of O leaves out an added O₂. Its bond to O is broken or made if it passes that length by 0.15 Å on both sides. Coordinates are in Å from the middle of the defect's anions, or from the O that has most of a lone hole, as are a form's distances to the chosen site and to other forms. The film's change leaves out any atom that is added or taken out, with its bonds.", "film's_making": "The film is modelled by 7 cubic, periodic and stoichiometric cells of 153 atoms, with no surface and no hydrogen of their own. A learned potential cooled each from a melt, at 30 K/ps from 1,900 to 700 K, at no pressure. Most compositions were cooled more slowly, but those like this one then tend to crystallise. 3 more of this film's cells were dropped for beginning to crystallise. r²SCAN relaxed the cells to zero pressure, though a cube keeps a shear stress of about 1 GPa, and aged them: it put a vacancy (neutral, and +2) or a proton at each O, or a hydride beside each metal atom, relaxed, undid that and relaxed again, and kept any form that was over 0.04 eV lower with no O–O or metal–metal bond. A wider search can still find lower ones. A sputtered or ALD film isn't made so, and its structure may differ.", "known_errors": "At 30 sites of ten such defects in three compositions, r²SCAN's search was repeated with up to twice the starts and other random shakes. Of their 55 forms, 51 kept their energy within 0.05 eV. The other four differed by 0.3 to 0.5 eV (20 to 35% of r²SCAN's mean gap), two each way, so a search can miss a lower form. In cells four times as large, relaxed again in r²SCAN at the lower cutoff and with no new search, 55 formation energies moved by 0.13 eV, and 39 levels by 0.12 (root mean squares; both about 9% of that gap). Those of charged added O, of two holes and of two trapped electrons moved by up to 0.5. At the same structures, 16 r²SCAN levels differed in VASP by 0.04 eV, and 47 formation energies by 0.08 (root mean squares; 3 and 6% of that gap). From each method's conduction edge, 27 two-electron levels of added O, and of N, F or Cl in an O's place, lay on average 0.60 eV higher in r²SCAN than in the RPA with G₀W₀'s edge, and 0.42 higher in HSE06 (20 and 14% of G₀W₀'s gap). DD-PBE0's and HISS's differed from the RPA's by 2 and 4% of it (root mean squares).", "lab_check": "No energy or level of this defect in an amorphous film was compared with a measurement, so those and their trends with composition are unchecked. In crystals, the enthalpies of making Zn₃N₂, GaN and InN from their metals' oxides and N₂, with O₂ given off, were compared with measured ones, at 298 K and with r²SCAN's harmonic modes. HSE06's were 8% too low (0.39 eV for each N; a root mean square), which misses our bar of 0.2 eV, DD-PBE0's 8%, r²SCAN's 6% and HISS's 3%. HSE06's changes between metals were off by 22% of the measured changes, within our bar of 50%. In crystalline ZnO, the (0/−1) level's depth under the conduction edge was compared with a measured optical threshold. HSE06's was 45% too shallow (0.95 eV), which misses our bar of 0.3 eV, r²SCAN's 72%, DD-PBE0's 30% and HISS's 27%, though a threshold can overstate a level's depth. There HSE06 puts most of the neutral form's hole on N, as is observed. The level's change between oxides is unchecked. HSE06's gap of amorphous InGaZnO₄ is 21% under measured ones, and DD-PBE0's and HISS's are 8 to 9% over.", "cell": {"atoms": "In18 Zn54 O81", "side_Å": 12.36, "film's_density_g/cm³": 6.03}, "site": "cell 4, site 120 (In2Zn2), an O that was chosen at random, apart from its cell's others", "that_O_in_the_perfect_film": {"its_metals_(and_how_many_O_each_has)": "Zn at 1.99 Å (3 O), Zn at 2.02 Å (4 O), In at 2.13 Å (6 O), In at 2.30 Å (6 O)", "Bader_charge_e": -1.29, "electron's_potential_energy_over_the_mean_at_O_eV": -0.46, "atoms_within_3.5_Å_of_it_xyz": "O 0.00 0.00 0.00; Zn -0.96 1.71 0.33; Zn -0.78 -1.43 1.20; In -0.49 -0.36 -2.04; In 2.27 -0.15 -0.39; Zn 0.73 0.68 2.61; O 1.63 -0.09 -2.43; O 0.10 2.42 1.71; O 2.43 0.53 1.66; O 2.08 2.24 -0.66; O -2.69 -1.41 0.77; O -0.74 -2.54 -1.68; O -0.32 -0.86 3.02; O -2.64 -0.39 -1.69; O 2.25 -2.27 0.04; O -0.79 1.77 -2.75; O -2.63 2.18 -0.48; Zn -3.44 0.33 0.21; Zn 0.64 -3.36 -0.56; Zn 0.49 2.98 -1.72; Zn 2.10 2.52 1.21"}, "cell's_gap_eV": {"r²SCAN": 1.01, "HSE06": 2.14, "DD-PBE0": 2.85, "HISS": 3.04, "HSE06, relaxed": 2.18}, "calculated_static_permittivity_in_the_correction": 13.3, "charges": [{"charge": "+1", "starting_structures": "33", "it_is": "N bonded to an O", "bonds": ["O–N at 1.533 Å"], "its_anions": [{"atom": "O", "its_metals_(and_how_many_O_each_has)": "Zn at 1.90 Å (4 O), Zn at 2.09 Å (4 O)", "Bader_charge_e": -0.89}, {"atom": "N", "its_metals_(and_how_many_O_each_has)": "Zn at 1.99 Å (3 O), In at 2.17 Å (5 O), In at 2.24 Å (5 O)", "Bader_charge_e": -0.88}], "from_the_chosen_site_Å": 0.85, "film's_change": {"furthest_move": "O by 1.38 Å", "move_over_0.5_Å": "1 O and 1 Zn", "bonds_broken": "1 In–O and 1 Zn–O", "bonds_made": "2 Zn–O"}, "atoms_within_3.5_Å_xyz": "O -0.09 0.65 0.40; N 0.09 -0.65 -0.40; Zn 0.83 -0.20 2.07; Zn -0.80 -2.07 0.67; Zn -1.88 1.30 0.39; In 2.25 -0.85 -0.94; In -0.53 -0.88 -2.47; O 2.52 -0.14 1.14; Zn 2.20 1.78 0.63; O 2.08 1.65 -1.20; O -0.38 -1.57 2.55; Zn 0.42 2.28 -2.15; O -2.75 -2.08 0.26; O 1.62 -0.70 -3.00", "its_own_atoms'_wavenumbers_cm⁻¹": [764, 558, 546, 450, 298, 268], "highest_filled_Kohn–Sham_level,_where_it's_over_the_valence_edge_and_lies_at_the_defect,_from_the_conduction_edge_eV": {"HSE06": -1.98, "DD-PBE0": -2.69, "HISS": -2.84, "HSE06, relaxed": -1.92}, "formation_energy_eV": {"r²SCAN": 5.86, "HSE06": 5.98, "DD-PBE0": 6.31, "HISS": 6.63, "HSE06, relaxed": 5.99}, "of_which_the_images'_correction_in_r²SCAN_eV": 0.09, "to_add_for_a_free_energy_eV": {"against": "1 bar of N₂ and 0.2 bar of O₂"}}, {"charge": "0", "starting_structures": "7, of which 1 shared their charge with a band, or had no bond to hold it", "its_anions": [{"atom": "N", "its_metals_(and_how_many_O_each_has)": "Zn at 1.95 Å (2 O), Zn at 1.98 Å (3 O), In at 2.17 Å (5 O), In at 2.39 Å (5 O)", "Bader_charge_e": -1.23, "spin": 0.6}], "atoms_with_at_least_0.1_of_the_hole's_spin": [{"atom": "N", "its_metals_(and_how_many_O_each_has)": "Zn at 1.95 Å (2 O), Zn at 1.98 Å (3 O), In at 2.17 Å (5 O), In at 2.39 Å (5 O)", "Bader_charge_e": -1.23, "spin": 0.6, "is_the_defect's_own_atom": true}], "from_the_chosen_site_Å": 0.09, "film's_change": {"furthest_move": "O by 0.07 Å"}, "atoms_within_3.5_Å_xyz": "N 0.00 0.00 0.00; Zn -0.94 1.69 0.28; Zn -0.70 -1.42 1.19; In -0.40 -0.32 -2.11; In 2.34 -0.18 -0.46; Zn 0.76 0.68 2.55; O 0.14 2.44 1.65; O 2.46 0.53 1.59; O 1.73 -0.08 -2.51; O -2.61 -1.42 0.73; O -2.56 -0.38 -1.74; O -0.66 -2.51 -1.73; O -0.27 -0.86 3.03; O 2.14 2.23 -0.72; O 2.34 -2.29 -0.02; Zn -3.37 0.32 0.15; O -0.73 1.79 -2.83; O -2.60 2.21 -0.54; Zn 0.71 -3.35 -0.61; Zn 2.14 2.51 1.15", "formation_energy_eV": {"r²SCAN": 4.69, "HSE06": 4.85, "DD-PBE0": 4.87, "HISS": 5.01, "HSE06, relaxed": 4.84}}, {"charge": "−1", "starting_structures": "25", "it_is": "a nitride ion", "its_anions": [{"atom": "N", "its_metals_(and_how_many_O_each_has)": "Zn at 1.93 Å (2 O), Zn at 1.96 Å (3 O), In at 2.11 Å (5 O), In at 2.19 Å (5 O)", "Bader_charge_e": -1.52}], "from_the_chosen_site_Å": 0.04, "film's_change": {"furthest_move": "Zn by 0.12 Å"}, "atoms_within_3.5_Å_xyz": "N 0.00 0.00 0.00; Zn -0.96 1.65 0.32; Zn -0.81 -1.37 1.14; In -0.53 -0.35 -2.01; In 2.15 -0.15 -0.38; Zn 0.66 0.64 2.55; O 1.64 -0.05 -2.50; O 2.40 0.57 1.69; O 0.03 2.48 1.75; O -0.44 -0.84 3.04; O 2.07 2.33 -0.64; O 2.20 -2.31 0.03; O -2.77 -1.43 0.77; O -0.83 -2.60 -1.73; O -2.74 -0.39 -1.71; O -0.85 1.80 -2.79; Zn 0.56 -3.34 -0.57; Zn 0.44 2.96 -1.71; Zn 2.02 2.53 1.24; Zn -3.45 0.33 0.20; O -2.66 2.20 -0.47", "its_own_atoms'_wavenumbers_cm⁻¹": [586, 554, 511], "highest_filled_Kohn–Sham_level,_where_it's_over_the_valence_edge_and_lies_at_the_defect,_from_the_conduction_edge_eV": {"HSE06": -1.73, "DD-PBE0": -2.42, "HISS": -2.51, "HSE06, relaxed": -1.77}, "formation_energy_eV": {"r²SCAN": 3.94, "HSE06": 3.68, "DD-PBE0": 3.38, "HISS": 3.51, "HSE06, relaxed": 3.65}, "of_which_the_images'_correction_in_r²SCAN_eV": 0.12, "to_add_for_a_free_energy_eV": {"against": "1 bar of N₂ and 0.2 bar of O₂", "100 °C": -0.05}}], "between_the_charges'_forms_in_r²SCAN_Å": {"+1 and 0": 0.8, "+1 and −1": 0.8, "0 and −1": 0.1}, "levels_from_the_conduction_edge_eV": {"(+1/−1)": {"r²SCAN": -0.96, "HSE06": -1.15, "DD-PBE0": -1.47, "HISS": -1.56, "HSE06, relaxed": -1.17}, "(+1/0)": {"r²SCAN": -1.18, "HSE06": -1.13, "DD-PBE0": -1.45, "HISS": -1.62, "HSE06, relaxed": -1.15}, "(0/−1)": {"r²SCAN": -0.75, "HSE06": -1.17, "DD-PBE0": -1.48, "HISS": -1.5, "HSE06, relaxed": -1.19}}, "those_levels_over_the_valence_edge_eV": {"(+1/−1)": {"r²SCAN": 0.05, "HSE06": 0.99, "DD-PBE0": 1.38, "HISS": 1.47, "HSE06, relaxed": 1.01}, "(+1/0)": {"r²SCAN": -0.17, "HSE06": 1.01, "DD-PBE0": 1.4, "HISS": 1.41, "HSE06, relaxed": 1.03}, "(0/−1)": {"r²SCAN": 0.27, "HSE06": 0.97, "DD-PBE0": 1.37, "HISS": 1.53, "HSE06, relaxed": 1.0}}, "correlation_energy_U,_the_second_electron's_level_less_the_first's_eV": {"r²SCAN": 0.43, "HSE06": -0.04, "DD-PBE0": -0.03, "HISS": 0.12, "HSE06, relaxed": -0.03}, "stablest_of_these_charges_at_the_conduction_edge,_before_any_hop": {"r²SCAN": "−1", "HSE06": "−1", "DD-PBE0": "−1", "HISS": "−1", "HSE06, relaxed": "−1"}, "those_methods_agree_on_it": true, "formation_energy_of_this_site's_bare_vacancy,_before_any_settling_elsewhere,_by_charge_eV": {"+2": {"r²SCAN": 2.94, "HSE06": 3.07, "DD-PBE0": 3.72, "HISS": 4.05, "HSE06, relaxed": 3.08}, "0": {"r²SCAN": 3.61, "HSE06": 3.34, "DD-PBE0": 3.37, "HISS": 3.8, "HSE06, relaxed": 3.33}}, "energy_of_filling_it_from_½N₂,_with_electrons_at_the_conduction_edge_eV": {"from charge 0 to −1": {"r²SCAN": 0.33, "HSE06": 0.34, "DD-PBE0": 0.01, "HISS": -0.29, "HSE06, relaxed": 0.33}, "from charge +2 to −1": {"r²SCAN": 1.0, "HSE06": 0.61, "DD-PBE0": -0.33, "HISS": -0.54, "HSE06, relaxed": 0.57}}, "notes": ["In r²SCAN the level (+1/0) is under the valence edge, so that charge's holes would rather be in the band."], "note_on_the_runs": "A run of rough relaxations has up to four, with the time of all and the steps of the longest.", "run_times": ["rough r²SCAN relaxations of a search, in our DFT code, 26 runs (153 atoms): 43 to 1,133 s each on 4 vCPUs (AMD EPYC, Intel Xeon).", "relaxations with a learned potential, and not DFT, 2 runs (153 atoms): 5 s each on one shared H100.", "r²SCAN relaxation and single point, in our DFT code, 3 runs (153 atoms): 190 to 873 s each on 8 vCPUs (AMD EPYC, Intel Xeon).", "single points in HSE06, DD-PBE0, HISS, with the search for lower states, in our DFT code, 3 runs (153 atoms): 38 to 95 s each on one H100.", "HSE06 relaxation and single point, in our DFT code, 3 runs (153 atoms): 21 to 66 s each on one H100.", "r²SCAN force constants by finite differences, in our DFT code, 3 runs (153 atoms): 186 to 455 s each on 8 vCPUs (AMD EPYC, Intel Xeon).", "the molecule N₂ in each method, with its modes, in our DFT code (2 atoms): 166 s on 8 vCPUs (AMD EPYC).", "the molecule O₂ in each method, in our DFT code (2 atoms): 72 s on one H200.", "rough r²SCAN relaxations of a search, in our DFT code (153 atoms): 7 s on one H200.", "r²SCAN relaxation and single point, in our DFT code (153 atoms): 16 s on one H200.", "single points in HSE06, DD-PBE0, HISS, with the search for lower states, in our DFT code (153 atoms): 40 s on one H200.", "HSE06 relaxation and single point, in our DFT code (153 atoms): 24 s on one H200.", "single points in r²SCAN, HSE06, DD-PBE0, HISS, with the search for lower states, in our DFT code (153 atoms): 109 s on one H200.", "single points in HSE06, with the search for lower states, in our DFT code (153 atoms): 31 s on one H200."]}